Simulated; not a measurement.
{"fragment": "H", "formula": "H", "covered_by": "CH2CHCH2*, 3 in the cell, or 3.3 a nm²", "face": "CoAl(110)", "about": "Part of a network of reactions for the thermal atomic layer deposition of CoAl on itself. The slab was cut from the crystal at rev-vdW-DF2's lattice (a = 2.839 Å), and is 6.2 Å thick, with its lowest 50% of atoms held and Al and Co outermost. It's the face that NiAl and RhAl have lowest in rev-vdW-DF2, and its surface energy is 5% above that of CoAl's own lowest, (210), at the middle of the film's range of chemical potentials. In rev-vdW-DF2's tests of this slab with Cl, CO and an adatom, a finer k-mesh than the energies' moved an energy of adsorption by up to 0.02 eV (0.8%), a wider cell (where the site was the same) by 0.006 eV (0.3%), and more held layers by 0.04 eV (1.9%), where the percentages are of those energies' mean size. The clean slab has no moment in rev-vdW-DF2, but r²SCAN+rVV10 has a magnetic state that is 41 meV an atom lower, which isn't used.", "method": "Plane-wave PAW DFT in our DFT code. rev-vdW-DF2 made the structures and vibrations, from starts that learned potentials proposed, and r²SCAN+rVV10, optB88-vdW and RPBE are single points on those structures. optB88-vdW is close kin to rev-vdW-DF2, so their agreement shows little. RPBE has no dispersion, so it binds large fragments too weakly, to the slab and to each other. A star marks what is adsorbed. Energies are electronic, with no zero-point energy unless they say so. PET-MAD ran with D3 dispersion. The slab is Al32Co32, with its lowest 32 atoms held, in a cell of 0.91 nm² by 22.5 Å, with a dipole correction. Its k-mesh is 2×2 shifted for structures and 3×3 shifted for energies, which are extrapolated from a Gaussian smearing of 0.2 eV. Each energy had a search for lower electronic states. rev-vdW-DF2's also tested for a magnet, and the other methods have spin only where it found one. In a bond or a structure the slab's atoms are marked (s) and the layer's (l), and z is from the slab's highest atom under the layer alone. Atoms count as bonded within 1.22 times the sum of their covalent radii plus 0.1 Å, and hollows of different stacking aren't told apart. Wavenumbers are with the slab held still, so by the reduced mass the stretch of a bond to one of its atoms is too low, by up to about half where that atom is much the lighter. The layer is held still too, so the stretch of a heavy atom's bond to one of its light atoms can be several times too low. The layer's copies are spectators, and whatever the equation names is added to them. Every structure has that same count, which stay whole on the slab but are arranged anew, and its energy is taken against the layer alone, as its own search arranged it, which needn't be the lowest way. What is added can squeeze the spectators into the rest of a small cell, which can cost more than on a wide face at this coverage. Only a metal atom that is added, bare or in a complex, may bond to spectators, and not if one of its ligands is their like. Any other bond to one counts as another species, and so as another step. Whether such a layer would form, or last at a process's temperature, isn't tested here.", "the_layer_alone_in_rev-vdW-DF2": {"copies_by_their_bonds": {"C to 1 Co (×3)": 2, "C to 1 Al and 1 Co; C to 1 Co (×2)": 1}}, "known_errors": ["Against 9 binding energies of H, O and small molecules on Ru, Rh and Ir, derived from measurements, the mean absolute error was 0.33 eV (29% of the mean size) in rev-vdW-DF2, 0.49 (43%) in r²SCAN+rVV10, 0.33 (29%) in optB88-vdW and 0.29 (25%) in RPBE. In rev-vdW-DF2, all of them were too strong. RPBE's error is mostly that of NH₃ and two alkanes, which it binds too weakly or not at all. In rev-vdW-DF2, 7 differences between them of over 0.2 eV (0.61 on average) were 25% off, and 100% had the right sign. So rev-vdW-DF2 missed our pass mark (0.2 eV and 25%, with differences under 50% off and 85% right in sign). Trends between faces are barely tested. No measured case had a halogen, a precursor or a large ligand, or was on Mo or a compound.", "That check is of clean faces. Among spectators only two values were checked, water's binding among O on Ru and CO's barrier to burning among O on Rh (with 0.44 of a layer, against the measured 0.5), and the mean absolute error was 0.18 eV (20% of the mean size) in rev-vdW-DF2, 0.33 (37%) in r²SCAN+rVV10, 0.18 (21%) in optB88-vdW and 0.27 (30%) in RPBE. These are too few for a pass.", "A lower arrangement may exist. A fragment that is no step's reactant has seldom had such a start.", "Of 161 random states and tops on covered faces, a search twice as long from another seed found one lower by over 0.1 eV for 29 (18%), by 1.12 eV at most, and only a higher one for 25. It found one for 1 of the 2 that had none.", "In 14 random cases with no spin in the narrower cells, VASP's r²SCAN+rVV10 gave the saddles' heights over their two ends within 0.008 eV of this program's on average (1.0% of their mean size), and 0.04 eV at worst."], "search": "The learned potential PET-MAD relaxed 72 starts, and then 48 changes to the lowest. Some were set aside, as it bonded to a spectator (7 starts); a spectator broke up (4 starts). Another learned potential relaxed the lowest again. DFT relaxed 5 of the proposed structures.", "reaction": "0.5 H2(g) → H*", "its_energy_eV": {"covered": {"rev-vdW-DF2": -0.82, "r²SCAN+rVV10": -0.97, "optB88-vdW": -0.75, "RPBE": -0.71, "range": "0.26 eV, 32% of their mean size (0.22 eV without RPBE)", "signs": "agree"}, "clean": {"rev-vdW-DF2": -0.74, "r²SCAN+rVV10": -0.85, "optB88-vdW": -0.68, "RPBE": -0.6}}, "rise_from_the_clean_face_eV": {"rev-vdW-DF2": -0.08, "r²SCAN+rVV10": -0.12, "optB88-vdW": -0.08, "RPBE": -0.11, "range": "0.04 eV, of values near zero (0.04 eV without RPBE)", "signs": "agree"}, "in_rev-vdW-DF2": {"bonded": "H to 1 Al and 2 Co", "bonded_on_the_clean_face": "H to 2 Co", "bonds_to_the_slab_Å": {"H1–Co(s)": [1.7, 1.71], "H1–Al(s)": [2.02]}, "bader_charge_e": -0.44, "work_function_eV": {"the_layer_alone": 4.0, "with_it": 3.92}, "wavenumbers_cm-1": "444 973 1153", "to_the_nearest_spectators_Å": ["H1–C(l) 3.44", "H1–H(l) 3.62", "H1–H(l) 3.75"], "structure_Å": "H1 0.00 0.00 0.86; Al(s) -1.48 1.00 -0.08; Co(s) -0.53 -1.26 -0.18; Co(s) 0.99 0.86 -0.22; C(l) -1.59 2.86 1.90; H(l) 3.18 -0.80 2.37; H(l) 2.43 2.40 2.42"}, "run_times": ["a search for a fragment's layers with the learned potential PET-MAD (128 atoms): 2,204 s on 16 vCPUs (AMD EPYC).", "anneals by molecular dynamics, and relaxations with a learned potential, and not DFT (88 atoms): 140 s on one shared H100.", "relaxations with a learned potential, and not DFT, 2 runs (88 to 89 atoms): 2 to 6 s each on one shared H100.", "rev-vdW-DF2 relaxation of a slab in our DFT code, 10 runs (88 to 89 atoms): 50 to 212 s each on 16 vCPUs (AMD EPYC, Intel Xeon).", "rev-vdW-DF2 single point on a slab in our DFT code, with a search for lower electronic states, 5 runs (88 to 89 atoms): 19 to 1,190 s each on 16 vCPUs (AMD EPYC, Intel Xeon).", "a search for a fragment's poses with the learned potential PET-MAD (65 atoms): 48 s on 16 vCPUs (AMD EPYC).", "a search for a fragment's poses among spectators with the learned potential PET-MAD (89 atoms): 262 s on 16 vCPUs (Intel Xeon).", "r²SCAN+rVV10 single point on a slab in our DFT code, with a search for lower electronic states, 2 runs (88 to 89 atoms): 72 to 159 s each on 16 vCPUs (AMD EPYC, Intel Xeon).", "optB88-vdW single point on a slab in our DFT code, with a search for lower electronic states, 2 runs (88 to 89 atoms): 42 to 94 s each on 16 vCPUs (Intel Xeon).", "RPBE single point on a slab in our DFT code, with a search for lower electronic states, 2 runs (88 to 89 atoms): 17 to 21 s each on 16 vCPUs (AMD EPYC).", "rev-vdW-DF2 force constants of an adsorbate by finite differences in our DFT code (89 atoms): 47 s on 16 vCPUs (AMD EPYC)."]}